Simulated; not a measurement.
{"film": "amorphous In–Ga–Zn oxide (In:Ga:Zn = 4:2:3)", "defect": "one added F", "method": "Plane-wave PAW DFT in our DFT code, at the one k-point (¼, ¼, ¼) and at the film's own fixed lattice. r²SCAN found the structures, with the middle of a smooth cutoff at 330 eV in the searches and then at 540 eV. HSE06, DD-PBE0 and HISS are single points at those structures, at 510 eV. DD-PBE0 has 1/ε∞ = 0.267 of exact exchange, by the film's calculated ε∞, and HISS is a double range-separated hybrid. An even number of electrons was relaxed without spin, and then tested for a lower magnetic state in r²SCAN, but not in the hybrids. \"HSE06, relaxed\" is no single point, but has each structure converged again in HSE06. At each charge DFT relaxed starting structures about the site. Where a first round of those gave a form of the wanted sort, with an even number of electrons, a learned potential proposed more. The lowest form of that sort was taken, which needn't be the lowest in the cell. Where hops were searched, it then settled, step by step, into any lower minimum that it reaches with its charge kept, either over less than 0.2 eV or, if that minimum is no hop away, by a way no higher than its lowest hop. The film wasn't annealed about it. Only the ion F⁻ was searched, between the film's atoms or in the place of an O that it pushes out. The first starts lay within about 3.5 Å of the chosen O, and were followed wherever they relaxed to. A formation energy has the Fermi level at the same method's conduction edge, counts F from ½F₂ at rest, and has Kumagai and Oba's correction for a charge's images. A site that has no such form, as one that traps nothing, has no value. Two sites that lead to one form count once. Each quantity is over the sites that have it in all the methods shown, if there are at least four, and a method that lacks over a fifth of its sites isn't shown. Any groups are by the metals about the defect's anion, or for a level or a filling about the O that was taken out.", "film's_making": "The film is modelled by 6 cubic, periodic and stoichiometric cells of 168 atoms, with no surface and no hydrogen of their own. A learned potential cooled each from a melt, at 10 K/ps from 1,900 to 700 K, at no pressure. 2 more of this film's cells were dropped for beginning to crystallise. r²SCAN relaxed the cells to zero pressure, though a cube keeps a shear stress of about 1 GPa, and aged them: it put a vacancy (neutral, and +2) or a proton at each O, or a hydride beside each metal atom, relaxed, undid that and relaxed again, and kept any form that was over 0.04 eV lower with no O–O or metal–metal bond. A wider search can still find lower ones. A sputtered or ALD film isn't made so, and its structure may differ.", "known_errors": {"levels": "At 30 sites of ten such defects in three compositions, r²SCAN's search was repeated with up to twice the starts and other random shakes. Of their 55 forms, 51 kept their energy within 0.05 eV. The other four differed by 0.3 to 0.5 eV (20 to 35% of r²SCAN's mean gap), two each way, so a search can miss a lower form. In cells four times as large, relaxed again in r²SCAN at the lower cutoff and with no new search, 55 formation energies moved by 0.13 eV, and 39 levels by 0.12 (root mean squares; both about 9% of that gap). Those of charged added O, of two holes and of two trapped electrons moved by up to 0.5. At the same structures, 16 r²SCAN levels differed in VASP by 0.04 eV, and 47 formation energies by 0.08 (root mean squares; 3 and 6% of that gap)."}, "lab_check": {"levels": "No energy or level of this defect in an amorphous film was compared with a measurement, so those and their trends with composition are unchecked. In crystals, the enthalpies of making ZnF₂ and GaF₃ from their metals' oxides and F₂, with O₂ given off, were compared with measured ones, at 298 K and with r²SCAN's harmonic modes. HSE06's were 2.5% off (0.05 eV for each F; a root mean square), within our bar of 0.2 eV, r²SCAN's and DD-PBE0's 3%, and HISS's 6%. HSE06's gap of amorphous InGaZnO₄ is 21% under measured ones, and DD-PBE0's and HISS's are 8 to 9% over."}, "density_g/cm³": 6.04, "sites": "12 in 6 cells, each an O that was chosen at random, apart from its cell's others", "of_which_had_their_hops_searched,_and_so_could_settle_lower": 12, "mean_gap_eV": {"r²SCAN": 1.12, "HSE06": 2.21, "DD-PBE0": 3.07, "HISS": 3.14, "HSE06, relaxed": 2.27}, "the formation energy at charge −1, in eV": {"sites": 11, "mean": {"r²SCAN": -3.19, "HSE06": -3.13, "DD-PBE0": -3.54, "HISS": -3.77, "HSE06, relaxed": -3.17}, "least": {"r²SCAN": -3.99, "HSE06": -3.99, "DD-PBE0": -4.4, "HISS": -4.71, "HSE06, relaxed": -4.01}, "most": {"r²SCAN": -2.5, "HSE06": -2.39, "DD-PBE0": -2.8, "HISS": -3.06, "HSE06, relaxed": -2.42}}}